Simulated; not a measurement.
{"formula": "As2SeS2", "space_group": "P2_1/c", "property": "point defect", "of": {"defect": "interstitial H"}, "method": {"name": "DD-RSH-CAM supercell at one k-point, with the atoms held where r²SCAN+rVV10 left them after a search in PBEsol, and corrected for its size", "program": "VASP 6.6.1, with our DFT code for the band gap and the permittivities, and pydefect 0.10.1 for the correction", "known_error": "Hydrogen's levels were 0.13 eV from measured ones on average in eight semiconductors."}, "notes": ["Charges from +1 to −1 were calculated, in a supercell of 60 atoms whose images lie 9.5 Å apart. There, at one mean-value k-point, away from Γ, VASP relaxed 13 defect structures with PBEsol, and then, with r²SCAN+rVV10, the best at each charge that the defect held. A relaxation stops, often at its first step in the second functional, once it is predicted to gain under 4 meV more in the first or 8 meV in the second, and that gain is counted. One that runs out of steps may have up to 50 meV left. The size correction (after Kumagai and Oba) uses a static permittivity of 7.8 to 15.4 by axis.", "Only its likeliest places were calculated, so a lower one may have been missed. Only the nearest neighbours are listed, so longer bonds may be left out.", "The remaining notes are on the crystal's structure and ground state.", "The gap in r²SCAN+rVV10 is typically 20 to 30% too narrow, by our tests."], "caution": "The crystal's structure or ground state is in some doubt; see the notes after the results.", "structure": {"cell": {"a": 4.483, "b": 9.458, "c": 11.921, "beta": 107.48}, "sites": [["As", "4e", 0.053, 0.1288, 0.2785], ["As", "4e", 0.2881, 0.673, 0.9833], ["Se", "4e", 0.1802, 0.0825, 0.6633], ["S", "4e", 0.0602, 0.7044, 0.5987], ["S", "4e", 0.3688, 0.6313, 0.3831]], "relaxed_in": "r²SCAN+rVV10", "starting_structure": "a calculated one from the Alexandria database"}, "values": {"host_band_gap_eV": 1.96, "stable_charges": [1, -1], "transition_levels": [{"charges": "+1/-1", "above_valence_band_eV": 1.5, "below_conduction_band_eV": 0.45}]}, "ground_state": {"method": "r²SCAN+rVV10", "program": "our DFT code", "energy_above_hull_meV_per_atom": 20, "magnetic_order": "none"}, "notes_on_the_results": {"notes": ["VASP then ran DD-RSH-CAM on three of the defect's structures and on the perfect cell, with the atoms held. Those are the states that were stable in r²SCAN or might become so, and the hybrid hasn't tested any other charge. The valence-band top is the perfect cell's highest level, moved by r²SCAN's step from its k-point to the true top, and the gap of 2.0 eV is DD-RSH-CAM's by our DFT code. DD-RSH-CAM's share of exact exchange falls from 100% at short range to 12% at long range, which is the inverse of the crystal's electronic permittivity, and is half way between at 0.4 Å.", "As the Fermi level rises through the gap, the defect's charge goes from +1 to −1. (+1/−1) lies 1.50 eV above the valence-band top and 0.45 eV below the conduction-band bottom. It takes more than one electron at once (negative U), and there the charge 0 lies 0.39 eV higher by a hydrogen-like estimate.", "Counting from the valence-band top, the study from r²SCAN+rVV10's energies, in HSE06's gap of 1.8 eV, has (+1/−1) at 1.34 eV. That puts (+1/−1) 0.45 eV below HSE06's conduction-band bottom.", "At a charge of +1, it has 1 S at 1.37 Å. At a charge of −1, it has 1 As at 1.55 Å.", "The remaining notes are on the crystal's structure and ground state.", "The crystal lies 20 meV per atom above another structure of this formula, one from our own calculations in space group P2_1/c too but with its atoms arranged differently."]}, "run_times": {"this_property": ["Our DFT code, r²SCAN DFPT permittivity and Born charges with their ground state (20 atoms, 48 k-points, further k-points of its own for the field's response): 6 s on one H100 GPU.", "Our DFT code, RPA@r²SCAN dielectric matrix at one q-point with its ground state (20 atoms, 2 k-points, 2,011 empty bands, 150 eV screening cutoff): 66 s on 16 vCPUs (AMD EPYC).", "Our DFT code, DD-RSH-CAM single point (20 atoms, 45 k-points): 4.0 min on 32 vCPUs (AMD EPYC).", "Our DFT code, DD-RSH-CAM's screened stand-in single point with band energies (20 atoms, 45 k-points, bands at 2 k-points): 4.7 min on 32 vCPUs (AMD EPYC).", "Our DFT code, r²SCAN single point, 2 runs (20 atoms): 12 s (20 k-points) and 32 s (84 k-points) on 4 vCPUs (Intel Xeon 6975P-C).", "Our DFT code, r²SCAN single point with band energies, 2 runs (20 atoms, 20 k-points): 24 s (bands at 19 k-points) and 32 s (bands at 63 k-points) on 4 vCPUs.", "Our DFT code, r²SCAN single point with band energies (20 atoms, 48 k-points, bands at 4 k-points): 7 s on 16 vCPUs (AMD EPYC).", "Our DFT code, HSE06 single point with band energies (20 atoms, 45 k-points, bands at 2 k-points): 4.6 min on 32 vCPUs (AMD EPYC).", "Our DFT code, r²SCAN DFPT Γ-point phonons, permittivity and Born charges with their ground state (20 atoms, 48 k-points, further k-points of its own for the field's response): 8 s on one H100 GPU.", "pydefect, finite-size charge corrections, 15 runs: 2 to 3 s each on 4 vCPUs, summing to 37 s.", "Its runs, timed or not, include those on the perfect crystal, and the semilocal search for the defect's structures."]}}